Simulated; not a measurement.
{"formula": "Ag2ZnAl", "space_group": "P4/mmm", "property": "Bader charges", "method": {"name": "r²SCAN, with Bader's analysis of the density", "program": "our DFT code", "known_error": "In our tests on over 100 crystals, our DFT code's and VASP's mean charges of an element differed by 0.01 e in the median, and by about 0.3 e at most, in perchlorates, where our DFT code's match a calculation with all the electrons."}, "notes": ["A Bader charge is not an oxidation state: in a salt it's usually smaller, and in an alloy it also counts how the atoms share the space.", "Our own script averages the atoms' charges, and gives any maximum of the density on a bond between two like atoms of a non-metal or metalloid to those atoms.", "Electrons between the atoms, as in an electride, count as an atom's unless the density has a maximum there."], "structure": {"cell": {"a": 4.484, "c": 3.131}, "sites": [["Ag", "2e", 0, 0.5, 0.5], ["Zn", "1a", 0, 0, 0], ["Al", "1c", 0.5, 0.5, 0]], "relaxed_in": "r²SCAN", "starting_structure": "a calculated one from the Alexandria database"}, "values": {"mean_charges_e": {"Ag": -0.76, "Zn": 0.31, "Al": 1.2}, "mean_basin_volumes_Å3": {"Ag": 19.7, "Zn": 13.1, "Al": 10.3}}, "ground_state": {"method": "r²SCAN", "program": "our DFT code", "energy_above_hull_meV_per_atom": 28, "magnetic_order": "none"}, "run_times": {"this_property": ["Our DFT code, r²SCAN single point with Bader charges (4 atoms, 3,380 k-points): 20 s on 4 vCPUs (Intel Xeon)."]}}